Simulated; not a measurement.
{"formula": "Tl2In3I5", "space_group": "C2/m", "property": "band gap under pressure", "method": {"name": "r²SCAN+rVV10, from cells of slightly less and more volume with the shape and atoms relaxed, at 0 K", "program": "dft", "known_error": "In our tests of r²SCAN on nine mostly stiff crystals without moments, the gap's dE/d ln V was on average 1.0 eV from the measured one and its dE/dP 7 meV per GPa, though a soft crystal's error per GPa can be many times that."}, "notes": ["The slopes leave out spin–orbit coupling, which can change them.", "The remaining notes are on the crystal's structure and ground state.", "Without spin–orbit coupling, the gap in r²SCAN+rVV10 of a halide of Tl or Pb is typically about 10% too narrow.", "With spin–orbit coupling a gap in r²SCAN+rVV10 is usually too narrow, so it needn't be nearer the real one than the gap without."], "values": {"gap_slope_with_pressure_meV_per_GPa": -240, "gap_slope_with_log_volume_eV": 4.29, "least_direct_gap_slope_with_log_volume_eV": 4.29, "hydrostatic_bulk_modulus_GPa": 17.9}, "structure": {"cell": {"a": 16.217, "b": 4.89, "c": 11.959, "beta": 119.46}, "sites": [["Tl", "4i", 0.3991, 0, 0.6014], ["In", "2a", 0, 0, 0], ["In", "4i", 0.1976, 0, 0.8], ["I", "2c", 0, 0, 0.5], ["I", "4i", 0.2011, 0, 0.2971], ["I", "4i", 0.3994, 0, 0.0976]], "relaxed_in": "r²SCAN+rVV10", "starting_structure": "a calculated one from the Alexandria database"}, "ground_state": {"method": "r²SCAN+rVV10", "program": "dft", "energy_above_hull_meV_per_atom": 46, "band_gap_eV": 1.52, "band_gap_with_spin_orbit_eV": 1.37, "magnetic_order": "none"}, "notes_on_the_results": {"notes": ["With 2% less and more volume (steps of 0.02 in ln V), and the shape and atoms relaxed, the pressure changes by +0.37 and −0.34 GPa, which is a bulk modulus of 17.9 GPa. Each 1% of volume changes a by 0.33%, b by 0.33% and c by 0.34%, and the angles too.", "The r²SCAN+rVV10 gap changes by −88 meV when squeezed and by +84 meV when stretched, so dE/d ln V is 4.29 eV and dE/dP is −240.2 meV per GPa.", "The gap stays direct, so the least direct gap has nearly the same slope."]}, "run_times": {"this_property": ["r²SCAN+rVV10 relaxation in a fixed cell, 7 runs (10 atoms, 108 k-points): from 9 s (1 step) to 21 s (2 steps) on 16 vCPUs (Intel Xeon), summing to 1.7 min.", "r²SCAN+rVV10 single point with band energies, 2 runs (10 atoms, 30 k-points): 6 s (bands at 33 k-points) and 7 s (bands at 26 k-points) on 16 vCPUs (Intel Xeon).", "r²SCAN+rVV10 single point with band energies (10 atoms, 24 k-points, bands at 26 k-points): 23 s on 4 vCPUs (Intel Xeon).", "Together these used 32 vCPU-minutes."]}}